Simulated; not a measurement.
{"formula": "CaCo2B2N", "space_group": "I4/mmm", "property": "optical response and colour of a metal", "method": {"name": "r²SCAN", "program": "dft", "known_error": "In our tests on 21 metals, its reflectance near 633 nm missed the measured one by 4 percentage points in the median, but by 19 to 28 in copper, TiN and AuAl₂, and in an earlier test by 38 in VN."}, "notes": ["The spectrum is that of independent particles, without local fields or spin–orbit coupling. The free electrons' damping isn't calculated, but taken as 0.1 eV. The transitions between bands are smeared by 0.1 eV, and their lifetimes, which would smooth peaks and dips, are left out.", "A reflectance is a flat surface's at normal incidence, and the colour is that of its mirror reflection in daylight. They and ε are means over polarisations. The film is free-standing and has that mean ε, and the sunlight is AM1.5G. The sphere is far smaller than the wavelength, and a value for a range is a mean over photon energy.", "These are the figures of the magnetic order that is given, and can change much with that order. The plasma energy and colour can be far off if the moments are false.", "The lowest plasmon is taken as the first energy at which ε₁ rises through zero with an ε₂ under 2, or under 5 if that zero is sharp. The strongest peak of energy loss can lie far higher. Over 8 eV ε₁ often grazes zero, so the plasmon can be many eV wide, and another zero could have counted. Its energy hasn't been tested against measurement.", "The remaining notes are on the crystal's structure and ground state.", "r²SCAN can give a metal moments that are too large, or that the real one lacks, and can choose the wrong order.", "r²SCAN puts the magnetic metals Cr, Fe and Co too low in energy beside many of their compounds, so this crystal's energy above the hull may be too high."], "values": {"unscreened_plasma_energy_of_free_electrons_eV": 3.17, "least_unscreened_plasma_energy_over_polarisations_eV": 1.98, "polarisation_of_plasmon_and_onset": "across c", "lowest_plasmon_eV": 14.2, "interband_onset_eV": null, "reflectance_percent": {"450 nm": 46, "550 nm": 54, "633 nm": 56, "650 nm": 56}, "permittivity_at_633_nm": {"ε1": -0.88, "ε2": 21}, "interband_ε2": {"0.5 eV": 43, "0.75 eV": 22, "1 eV": 22, "1.25 eV": 21, "1.5 eV": 23, "2 eV": 19, "3 eV": 14, "5 eV": 4.7}, "plasmonic_quality_−ε1/ε2_at_633_nm": 0.04, "colour_CIELAB": {"L*": 78, "a*": -1, "b*": 7, "C*": 7}, "sunlight_absorbed_by_an_opaque_piece_percent": 45, "daylight_through_a_10_nm_film_percent": 27, "width_of_hyperbolic_range_eV": 0.0, "absorption_of_a_small_sphere_in_water_um2_per_um3": {"400 to 700 nm": 19, "700 to 1350 nm": 5.5}, "mean_interband_ε2_from_800_to_2500_nm": 24}, "structure": {"cell": {"a": 3.447, "c": 10.457}, "sites": [["Ca", "2a", 0, 0, 0], ["Co", "4d", 0, 0.5, 0.25], ["B", "4e", 0, 0, 0.3628], ["N", "2b", 0, 0, 0.5]], "relaxed_in": "r²SCAN", "starting_structure": "a calculated one, made by putting other elements into a structure from the Materials Project or the Crystallography Open Database and relaxing it with the learned potential PET-OMat"}, "ground_state": {"method": "r²SCAN", "program": "dft", "energy_above_hull_meV_per_atom": 74, "magnetic_order": "antiferromagnetic"}, "notes_on_the_results": {"notes": ["The free electrons' plasma energy is 3.17 eV (3.6 across c and 2.0 along c). The plasmon is given for light polarised across c, where the crystal conducts best. That polarisation's ε₁ first rises through zero at 1.23 eV, but with an ε₂ of 21 that is too damped to count as a plasmon. The lowest zero that is sharp, or has little loss, is the plasmon at 14.20 eV.", "For light polarised across c, the ε₂ of the transitions between bands is already over 1 at 0.3 eV, the lowest energy that is looked at, so no onset is given. A clear window, in which it stays under 1 just above the plasmon, is looked for only where the plasmon lies under 5 eV.", "At 633 nm, by axis, ε is −4.9 + 19i across c and 7.2 + 23i along c. Depending on the polarisation, it reflects 58% across c and 52% along c, a contrast of 6 points.", "The absorption of a small sphere of it in water has no strong, clear peak between 0.5 and 5 eV, but rises to 81 μm² per μm³ by 5 eV. The sphere's plasmon needs ε₁ near −3.5 and a small ε₂.", "From 1.79 eV to 2.94 eV, ε₁ is negative for one polarisation and positive for another, and that is the widest of several such stretches. But to count as hyperbolic it has to be larger in size than ε₂ in both, and no such range is 0.05 eV wide. Within that stretch it comes nearest at 2.00 eV, where ε is −5.3 + 18i across c and 6.7 + 23i along c."]}, "run_times": {"this_property": ["r²SCAN single point with independent-particle optics (12 atoms, 726 k-points, 363-point k-mesh for the optics, 128 bands, k·p interpolation between the k-points, spin-polarised): 47 s on 16 vCPUs (AMD EPYC)."]}}